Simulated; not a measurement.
{"material": "amorphous SiO₂/largely crystalline HfO₂ with an oxide layer of 50% Ba and 50% Ta", "family": "dipole layers between amorphous silica and largely crystalline hafnia", "design": {"dopant": "Ta", "codopant": "Ba", "share": 50}, "added_cations_1e14_per_cm2": {"Ba": 3.63, "Ta": 3.63}, "method": "Learned potentials made this structure. NEP89 quenched the two films, and PET-MAD relaxed them, and then, with every mass set to 25 u, melted the middle of the stack at 5000 K, held it at 3200 K for 4.5 ps, cooled it to 1400 K in 9 ps and then to 100 K, and relaxed it. r²SCAN at 500 eV (PAW, Γ point, dipole correction) then relaxed it for up to 12 steps, towards 0.12 eV/Å. Atoms tagged 0 stayed where the potentials put them, and those tagged 2 moved as one body. The undoped stacks' and crystalline oxides' values were calculated beforehand in the DFT code, with the same PAW files. A threshold shift is the vacuum step of a blank, which is the same stack with a layer of HfO₂, less this stack's.", "check_against_measurements": "This method missed its check: for six elements, differences between mean shifts were 0.32 V off, where 0.25 was allowed and predicting no change gives 0.44. That supports a large change's direction, and not its size. The other quantities are unchecked. No measured shift was compared for Ba.", "limits": "There is no silicon channel, gate metal or fixed charge, and the layer was put at the interface by hand. The potentials have no explicit long-range electrostatics. PET-MAD's energies favour large dipoles more than r²SCAN's do, so it probably exaggerates differences between layers. The slab's free faces can set its gap. The melt's height is fixed by an assumed volume for each oxide, which the added thickness mostly repeats.", "note": "This is one small glass. Its step scatters from glass to glass by 0.6 to 1.2 V, depending on the layer, so only the mean of many is a prediction. A state's shares are as the DFT code divides it among the atoms, and another division would give other shares.", "zero_of_the_shifts": "The blank only adds HfO₂ to HfO₂, which should shift nothing, yet its vacuum step lies 0.26 ± 0.05 V from that of the stack with no layer, for an unknown cause. So the zero of these shifts is unsure by about that much, and those from the blank were mostly more negative than the measured ones.", "threshold_shift_of_all_cells_V": {"mean": -0.731, "standard_error": 0.082, "cells": 128, "mean_from_the_stack_with_no_layer": -0.466}, "r2SCAN": {"vacuum_step_hafnia_less_silica_eV": -1.448, "slab_gap_eV": 3.977, "highest_filled_state_shares": {"O": 0.93, "Si": 0.0, "Hf": 0.07, "Ba": 0.0, "Ta": 0.0}, "lowest_empty_state_shares": {"O": 0.36, "Si": 0.01, "Hf": 0.06, "Ba": 0.01, "Ta": 0.56}, "threshold_shift_V": 0.432, "largest_force_left_eV_per_angstrom": 0.184, "dopants": {"Ba": {"effective_coordination_number": 5.69, "oxygen_bond_angstrom": 2.709, "share_of_its_oxygens_on_Si": 0.53, "share_of_its_oxygens_on_Hf": 0.37}, "Ta": {"effective_coordination_number": 5.05, "oxygen_bond_angstrom": 1.94, "share_of_its_oxygens_on_Si": 0.17, "share_of_its_oxygens_on_Hf": 0.61}}, "Si_O_Si_bridges": 45, "oxygens_on_one_Si": 7, "O_O_bonds": 0}, "structure_from_the_learned_potentials": {"cell_angstrom": [10.5, 10.5, 30.0], "elements": "O Si O O O Si Si Si Si O O Si O O O O Si O O O O O O Si O Si O O O O O Si O O O O Si O O Si O O Si O Si Si O O O Si Si Si Si O Si Si O Si O O O Si Si O O O O O O O O O O Hf O O O Hf Hf Hf O O O Hf O O O O Hf Hf Hf Hf O Hf Hf O O O O O Hf Hf O O O Hf Hf Hf O O O O O O O Hf O O O O O O O Hf O O Hf Hf Hf O O Hf O O O O Hf O O O O O O Hf O O Ba O O O O O O Ta O O Ba O Ba O O Ba O Ta Ta Ta", "tags": "1001110111111100000110001101011101111010101110000101000111010000011100012222111221212111111121221122212122212222111211122112121221112211221122121111111111111111111111", "positions_angstrom": [[0.475, 8.487, 12.782], [4.524, 10.298, 6.019], [1.972, 4.996, 6.565], [3.48, 0.174, 9.908], [1.193, 4.175, 10.395], [3.353, 0.971, 11.313], [3.104, 3.962, 7.135], [0.398, 3.539, 11.659], [7.96, 3.547, 12.085], [1.209, 8.685, 10.229], [5.372, 7.1, 11.594], [9.201, 8.402, 12.199], [2.188, 10.44, 12.002], [3.494, 5.265, 11.042], [4.598, 0.019, 7.657], [3.506, 0.895, 5.356], [0.924, 6.164, 7.03], [7.426, 4.479, 6.412], [9.435, 8.549, 8.729], [1.425, 0.021, 16.625], [7.523, 8.559, 11.33], [1.912, 10.171, 6.96], [0.801, 6.593, 8.599], [9.848, 1.529, 6.363], [8.579, 8.026, 13.661], [4.157, 4.701, 14.617], [3.828, 8.836, 5.795], [0.573, 2.116, 14.787], [4.62, 3.964, 6.468], [5.579, 4.505, 15.319], [2.893, 7.747, 12.072], [0.05, 7.705, 9.61], [3.237, 8.404, 8.313], [1.211, 3.94, 13.028], [7.093, 4.303, 10.97], [4.198, 5.805, 13.456], [1.703, 8.878, 11.786], [7.57, 10.186, 7.612], [6.922, 2.202, 15.739], [2.565, 8.672, 6.839], [9.279, 10.14, 12.198], [9.697, 3.078, 6.77], [7.019, 3.691, 15.139], [5.436, 8.86, 9.661], [6.374, 7.785, 10.489], [2.15, 1.126, 6.239], [9.974, 0.565, 7.676], [9.91, 5.659, 6.646], [6.497, 2.114, 6.999], [2.827, 4.08, 10.149], [7.138, 0.727, 6.429], [9.289, 0.969, 11.295], [8.919, 4.444, 7.118], [8.658, 4.427, 8.736], [4.135, 9.626, 8.942], [7.251, 4.941, 9.485], [8.059, 1.924, 11.854], [3.932, 6.496, 11.981], [6.092, 4.233, 8.614], [4.593, 0.953, 12.287], [2.488, 2.455, 7.134], [8.942, 10.105, 8.494], [6.124, 3.7, 7.071], [1.508, 7.546, 6.356], [8.492, 1.073, 5.584], [6.988, 6.55, 9.581], [8.804, 0.464, 9.855], [9.698, 7.32, 10.959], [3.309, 4.565, 8.6], [6.03, 0.002, 5.483], [0.724, 1.404, 5.506], [3.104, 2.558, 10.749], [3.632, 2.756, 22.826], [5.382, 3.873, 23.108], [0.136, 5.283, 22.626], [5.376, 5.244, 24.577], [1.888, 9.482, 20.963], [7.069, 0.334, 20.541], [7.168, 5.474, 20.368], [7.135, 1.29, 24.217], [7.133, 0.033, 22.635], [5.451, 6.662, 20.818], [1.881, 10.493, 24.589], [1.918, 2.916, 19.177], [7.13, 8.007, 22.818], [1.264, 6.885, 20.263], [8.916, 6.645, 20.434], [8.842, 4.074, 20.973], [9.427, 4.943, 17.143], [3.689, 0.491, 20.483], [0.031, 5.459, 20.589], [1.905, 8.415, 19.221], [3.621, 5.284, 22.626], [5.334, 8.14, 19.425], [8.886, 3.871, 23.11], [8.879, 5.246, 24.578], [6.953, 6.982, 18.866], [8.848, 9.371, 20.899], [8.888, 10.494, 24.587], [5.383, 10.494, 24.59], [5.38, 9.124, 23.118], [0.111, 0.222, 20.521], [3.629, 0.032, 22.634], [9.393, 6.855, 17.583], [0.135, 2.756, 22.828], [3.626, 6.535, 24.211], [1.883, 3.874, 23.114], [8.907, 2.796, 19.196], [0.134, 0.034, 22.63], [0.129, 8.008, 22.821], [5.386, 2.436, 24.637], [1.875, 7.687, 24.641], [3.061, 5.315, 15.706], [3.494, 1.809, 18.861], [5.416, 4.19, 20.859], [3.634, 1.287, 24.217], [7.267, 3.685, 13.527], [0.087, 9.28, 19.002], [4.806, 7.158, 17.114], [1.885, 2.436, 24.644], [5.38, 7.684, 24.639], [1.882, 7.407, 17.333], [8.893, 1.406, 20.686], [7.128, 6.537, 24.206], [0.364, 4.993, 15.679], [7.125, 5.282, 22.622], [3.841, 5.341, 20.571], [8.881, 9.124, 23.114], [0.135, 1.285, 24.218], [8.419, 9.22, 17.144], [7.831, 4.443, 18.672], [8.65, 8.238, 19.019], [7.137, 2.758, 22.824], [8.876, 7.686, 24.638], [7.524, 1.36, 18.492], [1.808, 1.506, 20.711], [1.878, 9.124, 23.114], [3.628, 8.007, 22.827], [1.971, 4.213, 20.894], [5.316, 9.372, 21.032], [1.879, 5.244, 24.588], [8.884, 2.437, 24.644], [0.1, 4.282, 18.908], [0.128, 6.538, 24.211], [9.438, 4.178, 11.955], [3.25, 4.635, 18.607], [6.6, 10.452, 13.089], [0.235, 1.565, 18.762], [3.401, 3.281, 14.438], [0.102, 1.936, 11.386], [9.364, 2.839, 17.139], [8.0, 4.822, 15.755], [9.256, 0.589, 15.769], [1.492, 3.71, 14.901], [3.548, 7.006, 19.32], [6.198, 10.15, 15.922], [7.022, 7.34, 15.765], [3.687, 9.558, 18.947], [0.093, 8.494, 15.452], [6.888, 9.468, 19.063], [1.741, 2.858, 16.872], [3.921, 1.003, 16.558], [5.445, 1.389, 20.663], [7.638, 0.448, 16.78], [3.286, 6.207, 17.429], [0.291, 1.478, 16.631]]}, "structure_after_r2SCAN": {"cell_angstrom": [10.5, 10.5, 30.0], "elements": "O Si O O O Si Si Si Si O O Si O O O O Si O O O O O O Si O Si O O O O O Si O O O O Si O O Si O O Si O Si Si O O O Si Si Si Si O Si Si O Si O O O Si Si O O O O O O O O O O Hf O O O Hf Hf Hf O O O Hf O O O O Hf Hf Hf Hf O Hf Hf O O O O O Hf Hf O O O Hf Hf Hf O O O O O O O Hf O O O O O O O Hf O O Hf Hf Hf O O Hf O O O O Hf O O O O O O Hf O O Ba O O O O O O Ta O O Ba O Ba O O Ba O Ta Ta Ta", "tags": "1001110111111100000110001101011101111010101110000101000111010000011100012222111221212111111121221122212122212222111211122112121221112211221122121111111111111111111111", "positions_angstrom": [[0.46, 8.472, 12.692], [4.524, 10.298, 6.019], [1.972, 4.996, 6.565], [3.519, 0.177, 9.932], [1.132, 4.156, 10.232], [3.312, 1.002, 11.315], [3.104, 3.962, 7.135], [0.336, 3.548, 11.512], [7.907, 3.535, 12.014], [1.21, 8.698, 10.184], [5.384, 7.078, 11.515], [9.191, 8.398, 12.095], [2.139, 10.461, 11.967], [3.388, 5.301, 10.999], [4.598, 0.019, 7.657], [3.506, 0.895, 5.356], [0.924, 6.164, 7.03], [7.426, 4.479, 6.412], [9.435, 8.549, 8.729], [1.341, 0.032, 16.156], [7.537, 8.566, 11.251], [1.912, 10.171, 6.96], [0.801, 6.593, 8.599], [9.848, 1.529, 6.363], [8.561, 7.948, 13.517], [4.034, 4.579, 14.402], [3.828, 8.836, 5.795], [0.24, 2.182, 14.516], [4.62, 3.964, 6.468], [5.393, 4.314, 15.199], [2.929, 7.799, 12.037], [0.057, 7.703, 9.583], [3.237, 8.404, 8.313], [1.19, 3.976, 12.821], [7.036, 4.337, 10.939], [4.248, 5.78, 13.347], [1.698, 8.893, 11.739], [7.57, 10.186, 7.612], [6.746, 2.032, 15.57], [2.565, 8.672, 6.839], [9.276, 10.139, 12.15], [9.697, 3.078, 6.77], [6.862, 3.536, 15.034], [5.443, 8.864, 9.625], [6.387, 7.789, 10.424], [2.15, 1.126, 6.239], [9.974, 0.565, 7.676], [9.91, 5.659, 6.646], [6.497, 2.114, 6.999], [2.774, 4.082, 10.11], [7.138, 0.727, 6.429], [9.284, 0.967, 11.246], [8.919, 4.444, 7.118], [8.658, 4.427, 8.736], [4.135, 9.626, 8.942], [7.25, 4.958, 9.46], [8.042, 1.922, 11.759], [3.923, 6.512, 11.901], [6.092, 4.233, 8.614], [4.498, 1.004, 12.358], [2.488, 2.455, 7.134], [8.942, 10.105, 8.494], [6.124, 3.7, 7.071], [1.508, 7.546, 6.356], [8.492, 1.073, 5.584], [7.006, 6.567, 9.51], [8.761, 0.458, 9.83], [9.699, 7.286, 10.907], [3.309, 4.565, 8.6], [6.03, 0.002, 5.483], [0.724, 1.404, 5.506], [3.067, 2.573, 10.724], [3.573, 2.693, 22.423], [5.323, 3.809, 22.704], [0.076, 5.22, 22.222], [5.316, 5.18, 24.173], [1.82, 9.441, 20.566], [6.988, 0.297, 20.134], [7.095, 5.431, 20.022], [7.076, 1.226, 23.814], [7.073, -0.03, 22.232], [5.362, 6.593, 20.406], [1.822, 10.43, 24.186], [1.836, 2.857, 18.775], [7.07, 7.944, 22.415], [1.172, 6.856, 19.886], [8.832, 6.587, 20.163], [8.785, 4.015, 20.601], [9.321, 4.895, 16.845], [3.6, 0.446, 20.06], [-0.036, 5.407, 20.194], [1.822, 8.37, 18.839], [3.561, 5.22, 22.223], [5.247, 8.068, 18.996], [8.826, 3.808, 22.707], [8.819, 5.183, 24.174], [6.925, 6.976, 18.559], [8.73, 9.312, 20.455], [8.828, 10.431, 24.184], [5.323, 10.431, 24.187], [5.32, 9.061, 22.714], [0.03, 0.186, 20.123], [3.57, -0.031, 22.23], [9.601, 6.733, 17.511], [0.075, 2.693, 22.425], [3.566, 6.471, 23.808], [1.823, 3.811, 22.711], [8.815, 2.741, 18.855], [0.074, -0.029, 22.226], [0.069, 7.945, 22.418], [5.327, 2.373, 24.234], [1.815, 7.624, 24.238], [2.898, 5.246, 15.41], [3.407, 1.733, 18.444], [5.353, 4.119, 20.484], [3.574, 1.224, 23.814], [7.146, 3.593, 13.42], [0.016, 9.266, 18.575], [4.776, 7.066, 16.813], [1.826, 2.373, 24.241], [5.321, 7.621, 24.236], [1.881, 7.412, 16.952], [8.844, 1.355, 20.371], [7.068, 6.474, 23.803], [0.222, 5.044, 15.368], [7.066, 5.219, 22.218], [3.78, 5.258, 20.186], [8.821, 9.061, 22.71], [0.075, 1.222, 23.814], [8.207, 8.793, 16.707], [7.749, 4.414, 18.348], [8.641, 8.088, 18.672], [7.077, 2.694, 22.42], [8.816, 7.623, 24.235], [7.451, 1.34, 18.217], [1.727, 1.46, 20.317], [1.819, 9.061, 22.711], [3.568, 7.944, 22.424], [1.902, 4.155, 20.51], [5.366, 9.288, 20.594], [1.82, 5.181, 24.184], [8.824, 2.374, 24.241], [0.04, 4.191, 18.559], [0.069, 6.475, 23.808], [9.379, 4.171, 11.859], [3.174, 4.568, 18.243], [6.608, 10.576, 13.022], [0.124, 1.497, 18.388], [3.249, 3.195, 14.173], [0.083, 1.938, 11.273], [9.277, 2.856, 16.808], [7.796, 4.764, 15.569], [9.033, 0.4, 15.771], [1.33, 3.694, 14.703], [3.459, 6.954, 18.975], [5.976, 9.971, 15.628], [6.72, 7.146, 15.075], [3.612, 9.485, 18.571], [0.003, 8.364, 15.303], [6.73, 9.561, 18.451], [1.62, 2.812, 16.54], [3.796, 1.059, 16.011], [5.357, 1.322, 20.305], [7.364, 0.037, 16.707], [3.225, 6.16, 17.104], [0.093, 1.384, 16.292]]}, "run_times": ["melt and quench of 2 cells with the learned potential PET-MAD, 64 runs (166 atoms): 1,967 to 9,373 s each on 4 vCPUs (AMD EPYC, Intel Xeon).", "r²SCAN relaxation, 128 runs (166 atoms): 128 to 1,095 s each on 16 vCPUs (AMD EPYC, Intel Xeon).", "HSE06 single point, 4 runs (166 atoms): 546 to 1,048 s each on 16 vCPUs (AMD EPYC, Intel Xeon)."]}